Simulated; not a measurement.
{"formula": "Sr3Pd3Al2", "space_group": "Pnma", "property": "plasma frequency and Fermi velocity", "method": {"name": "r²SCAN", "program": "The DFT code and BoltzTraP2 26.3.1", "known_error": "In our tests on 28 metals, its plasma frequencies missed the measured ones by 13% in the median and were mostly too high, most of all in the magnets Fe and FeSn, at 1.7 and 2.6 times the measured."}, "notes": ["BoltzTraP2 interpolated the bands from 5940 irreducible k-points. The sums over the Fermi surface are at 300 K, without spin–orbit coupling. The plasma frequency is Drude's, unscreened. All electrons are taken to have one mean free path λ, which isn't calculated. Correlations that make electrons heavier are left out."], "structure": {"cell": {"a": 8.155, "b": 15.158, "c": 6.493}, "sites": [["Sr", "4c", 0.1499, 0.25, 0.113], ["Sr", "8d", 0.0067, 0.107, 0.6481], ["Pd", "4c", 0.3039, 0.25, 0.5432], ["Pd", "8d", 0.1474, 0.043, 0.1028], ["Al", "8d", 0.1494, 0.5904, 0.8697]], "relaxed_in": "r²SCAN", "starting_structure": "a calculated one from the Alexandria database"}, "values": {"plasma_frequency_eV": 2.11, "rms_fermi_velocity_1e5_m_per_s": 3.29, "resistivity_times_mean_free_path_1e-16_ohm_m2": 39.5, "lowest_plasma_frequency_eV": 1.67, "highest_plasma_frequency_eV": 2.77, "resistivity_times_mean_free_path_along_best_axis_1e-16_ohm_m2": 24.5, "resistivity_times_mean_free_path_along_worst_axis_1e-16_ohm_m2": 57.0}, "ground_state": {"method": "r²SCAN", "program": "dft", "energy_above_hull_meV_per_atom": 8, "magnetic_order": "none"}, "notes_on_the_results": {"notes": ["The plasma frequency is 2.77 eV along b, 1.72 along a and 1.67 along c, with a root mean square of 2.11. On their own k-mesh, these sums have 0.40 states per eV and atom at the Fermi level.", "The resistivity times λ is 24.5 × 10⁻¹⁶ Ω m² along b, 56.5 along a and 57.0 along c, with a harmonic mean of 39.5."]}, "run_times": {"this_property": ["r²SCAN single point with band energies, 29 runs (32 atoms, 60 k-points): from 38 s (bands at 28 k-points) to 5.5 min (bands at 320 k-points) on 16 vCPUs, summing to 85 min.", "BoltzTraP2, band interpolation and Boltzmann transport, 6 runs (32 atoms): from 2 s (11 bands, 28 irreducible k-points) to 26 s (12 bands, 2,184 irreducible k-points) on 4 vCPUs, summing to 45 s.", "BoltzTraP2, band interpolation and Boltzmann transport (32 atoms, 12 bands, 5,940 irreducible k-points): 1.7 min on 32 vCPUs (AMD EPYC).", "Together these used 24 vCPU-hours."]}}